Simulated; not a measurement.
{"formula": "Ag2HgGeSe3S", "space_group": "Cm", "property": "spin–orbit splittings at the band edges", "method": {"name": "r²SCAN with spin–orbit coupling", "program": "dft", "known_error": "In our tests on 11 semiconductors with no atom heavier than tellurium, r²SCAN's split-off energies were typically 5% under the measured ones (in Carrier and Wei, arXiv:cond-mat/0403409), while its gaps are usually too narrow, and its spin splittings have had only one test against measurement (Sakano et al., arXiv:1205.3005)."}, "notes": ["The bands, and so the gap, were made self-consistent with spin–orbit coupling, with no atom moved.", "Coordinates of k are in the reciprocal axes of the conventional cell.", "The remaining notes are on the crystal's structure and ground state.", "The ground state's two gaps alone don't show whether spin–orbit coupling has inverted the bands.", "r²SCAN+rVV10 puts Cu's and Ag's filled d levels too high, so such a compound's gap is typically 0.6 to 1.1 eV too narrow, and can close."], "caution": "Some of these results are doubtful; see the notes after them.", "values": {"r²SCAN_gap_without_the_coupling_eV": 0.32, "r²SCAN_gap_with_the_coupling_eV": 0.31, "valence_top_at": "near k = (0.01, 0.01, 0)", "conduction_bottom_at": "near k = (0.01, 0.01, 0)", "valence_spin_splitting_meV": 5, "valence_spin_splitting_coefficient_α_eV_Å": 0.61, "conduction_spin_splitting_meV": 6, "conduction_spin_splitting_coefficient_α_eV_Å": 0.53}, "structure": {"cell": {"a": 8.222, "b": 8.218, "c": 7.162, "beta": 124.41}, "sites": [["Ag", "4b", 0, 0.2248, 0], ["Hg", "2a", 0.5645, 0, 0.491], ["Ge", "2a", 1.0341, 0, 0.4804], ["Se", "2a", 0.6822, 0, 0.2178], ["Se", "4b", 0.1244, 0.2282, 0.7251], ["S", "2a", 0.1595, 0, 0.2761]], "relaxed_in": "r²SCAN+rVV10", "starting_structure": "a calculated one from the Open Quantum Materials Database"}, "ground_state": {"method": "r²SCAN+rVV10", "program": "dft", "energy_above_hull_meV_per_atom": 24, "magnetic_order": "none"}, "notes_on_the_results": {"notes": ["r²SCAN's gap with the coupling, 0.31 eV, is well under HSE06's with spin–orbit coupling, 0.80, which can make the spin splittings many times too large.", "Without the coupling, neither edge is a threefold level that lies clear of the other bands, so no split-off energy is given.", "Spins at the valence edge: the band's two branches lie 4.9 meV apart. The edge lies 0.006 Å⁻¹ from Γ, where time reversal makes them meet, and 1.5 meV higher than the band there. Near Γ they part by 2αk, with a linear coefficient α of 0.61 eV Å along [0 1 0], 0.11 along [1 0 3], and next to nothing at right angles to both. The spins keep mostly to one axis, roughly along [1 0 3]. Their component along it makes up 97% of their squared length, with each direction of k weighted by its splitting squared. By the same measure, Rashba's pattern makes up 66%.", "Spins at the conduction edge: the band's two branches lie 5.8 meV apart. The edge lies 0.006 Å⁻¹ from Γ, where time reversal makes them meet, and 1.4 meV lower than the band there. Near Γ they part by 2αk, with a linear coefficient α of 0.53 eV Å along [0 1 0], 0.46 roughly along [2 0 3], and next to nothing at right angles to both. The spins circle round the point at right angles to k, in Rashba's pattern. Their component along any one axis makes up at most 57% of their squared length, with each direction of k weighted by its splitting squared. By the same measure, Rashba's pattern makes up 99%.", "The remaining notes are on the crystal's structure and ground state.", "The crystal's relaxation moved far from the starting structure."]}, "run_times": {"this_property": ["r²SCAN single point, 2 runs (8 atoms): 11 s (60 k-points) and 22 s (200 k-points) on 4 vCPUs (AMD EPYC).", "r²SCAN single point with band energies (8 atoms, 128 k-points, bands at 172 k-points): 17 s on 16 vCPUs (AMD EPYC).", "r²SCAN single point with band energies (8 atoms, 128 k-points, bands at 5 k-points): 13 s on 4 vCPUs (AMD EPYC).", "r²SCAN+SOC single point with band energies (8 atoms, 75 k-points, with a search for the band edges over many further k-points): 35 s on 16 vCPUs (AMD EPYC).", "Together these used 17 vCPU-minutes."]}}